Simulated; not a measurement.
{"material": "amorphous B₀.₉Al₀.₁O₁.₅ on monolayer MoS₂", "family": "amorphous insulators on monolayer channels", "design": {"channel": "MoS2", "host": "B", "guest": "Al", "share": 0.1, "nitrogen": 0}, "what": "one periodic stack of amorphous B₀.₉Al₀.₁O₁.₅ and monolayer MoS₂, with two interfaces", "formula": "Al6Mo12B52H8O91S24", "method": "A stack is periodic, with one perfect trigonal prismatic sheet of 12 formula units between the two faces of a film of the insulator. The film was melted and quenched alone by the learned potential PET-MAD, with every mass set to 25 u, and four hydrogens on each face, which extra anions balance (two H₂O in an oxide). Restraints kept it within 21 Å, the anions apart, and each hydrogen on an anion near its face. That potential, with D3's dispersion, laid the sheet on the film and set the stack's height. Then r²SCAN+rVV10 relaxed its atoms for up to about eight steps at Γ, and r²SCAN at one other k-point lined up the sheet and the film's middle by the potentials at their atoms. The insulator's edges are medians over 6 cells of the glass alone, which PET-MAD quenched and r²SCAN relaxed. They are from PBE0 with 1/ε∞ of exact exchange, in one snapshot of PET-MAD's zero-point and 300 K vibrations. The sheet is cut from the 2H crystal, as r²SCAN+rVV10 relaxes that. Its edges are the free sheet's in HSE06, each moved as spin–orbit coupling moves r²SCAN's. The code is our DFT code, but for the crystal, the spin–orbit shifts and the glass's ε∞, which are VASP's.", "check_against_measurements": {"summary": "This method failed its check, against 20 barriers for holes by photoemission on MoS₂ and WS₂ of one or more layers. A change of insulator was 1.31 eV off (root mean square), where 0.5 was allowed and predicting no change gives 1.28. The values were 1.0 eV off, and the worst, one each of TiO₂ and ZnO, 2.5 eV. Three changes of channel on silica were 0.95 eV off, against 0.57. Six conduction edges by internal photoemission were from 0.4 eV too low to 1.4 eV too high. These figures are from before hydrogen was tethered to the anions in the melt. The channel's gap, which the barrier for electrons subtracts, is unchecked, as are the density, the permittivity and the bonds.", "properties": {}}, "caveats": ["The barriers rest on the dipoles of the film's faces, which the potential and the assumed amount of hydrogen set, and the standard errors leave that out. The potential feels no long-range field, and nothing keeps a film unpolarised. So a stack's barriers are for the film's middle, between faces whose own can differ by 2 eV. An insulator that is grown on a sheet may meet it quite differently, and its screening of the sheet's gap isn't included.", "A stack has a gap if r²SCAN gives it over 0.3 eV at its one k-point. The others are averaged in, and the mean is unsound if they are the majority.", "By our own rule, a cell is partly crystallised if its cations' strongest Bragg peak is over half a perfect crystal's. Glassy ones have 0.15 to 0.4 of it, and some lie between.", "The hybrid's gaps of these glasses can miss those of real films by about 2 eV either way. Silica's is 9.9 eV against a measured 8.9 (Afanas'ev and Stesmans, 2000).", "The quick quench leaves defects in some films, such as molecules of water, or silicon with under four anions."], "this_stack": {"electron_barrier_ev": 2.478, "hole_barrier_ev": 5.466, "r2scan_gap_at_one_k_point_ev": 2.143}, "mean_of_all_stacks": {"electron_barrier_ev": 3.479, "hole_barrier_ev": 4.465, "percent_with_a_gap": 100.0}, "partly_crystallised": false, "strongest_bragg_peak_of_the_cations": 0.177, "closest_pair_across_without_hydrogen": {"atoms": "S–O", "angstrom": 3.1}, "hydrogens_on_no_anion": 0, "oxygens_with_two_or_more_hydrogens": 1, "quench_ps": 15.3, "structure_from_learned_potential": {"lattice_angstrom": [[11.0, 0.0, 0.0], [-5.5, 9.526, 0.0], [0.0, 0.0, 26.903]], "sites_fractional": [["Mo", 0.164, 0.6675, 0.049], ["S", 0.8313, 0.3344, 0.9915], ["S", 0.8307, 0.3354, 0.1072], ["Mo", 0.3316, 0.0013, 0.0493], ["S", 0.9976, 0.6676, 0.9911], ["S", 0.9974, 0.6673, 0.1068], ["Mo", 0.1647, 0.1691, 0.0499], ["S", 0.8309, 0.835, 0.9914], ["S", 0.8295, 0.8334, 0.1069], ["Mo", 0.331, 0.5015, 0.0492], ["S", 0.998, 0.1694, 0.9926], ["S", 0.997, 0.1692, 0.1074], ["Mo", 0.4974, 0.8344, 0.0492], ["S", 0.164, 0.5009, 0.9914], ["S", 0.1647, 0.5024, 0.1071], ["Mo", 0.4981, 0.3352, 0.0492], ["S", 0.1641, 0.0021, 0.9922], ["S", 0.1645, 0.001, 0.107], ["Mo", 0.6636, 0.6672, 0.0488], ["S", 0.3312, 0.3347, 0.9917], ["S", 0.332, 0.3361, 0.1072], ["Mo", 0.8303, 0.0013, 0.0495], ["S", 0.4972, 0.6679, 0.9912], ["S", 0.4978, 0.6682, 0.1068], ["Mo", 0.6648, 0.1682, 0.0493], ["S", 0.3309, 0.8347, 0.9913], ["S", 0.3308, 0.8342, 0.1069], ["Mo", 0.8308, 0.5009, 0.049], ["S", 0.4982, 0.1684, 0.9915], ["S", 0.4982, 0.1688, 0.107], ["Mo", 0.997, 0.8336, 0.0492], ["S", 0.6641, 0.501, 0.9912], ["S", 0.6648, 0.5021, 0.1068], ["Mo", 0.9975, 0.3358, 0.0496], ["S", 0.664, 0.0011, 0.9916], ["S", 0.6636, 0.0014, 0.1071], ["O", 0.405, 0.0662, 0.622], ["B", 0.0054, 0.9489, 0.468], ["O", 0.1446, 0.8488, 0.7255], ["O", 0.1901, 0.4032, 0.6018], ["B", 0.5723, 0.3459, 0.4698], ["O", 0.6722, 0.866, 0.6318], ["O", 0.0697, 0.2494, 0.2819], ["O", 0.949, 0.0885, 0.7578], ["O", 0.5283, 0.3797, 0.5121], ["B", 0.1484, 0.6893, 0.3274], ["B", 0.469, 0.8814, 0.7041], ["O", 0.9588, 0.614, 0.8337], ["B", 0.1891, 0.1335, 0.6801], ["O", 0.8889, 0.3591, 0.4818], ["B", 0.4715, 0.2086, 0.6307], ["Al", 0.1402, 0.3134, 0.4418], ["B", 0.862, 0.8842, 0.3337], ["O", 0.3444, 0.8767, 0.6816], ["B", 0.0643, 0.6932, 0.4553], ["B", 0.1374, 0.1995, 0.3101], ["O", 0.8607, 0.9739, 0.3697], ["O", 0.2289, 0.614, 0.5639], ["B", 0.7279, 0.2285, 0.3391], ["B", 0.9657, 0.1058, 0.3805], ["O", 0.1059, 0.5738, 0.7787], ["O", 0.222, 0.224, 0.4626], ["O", 0.7954, 0.3992, 0.7646], ["O", 0.9327, 0.9445, 0.2913], ["O", 0.5904, 0.8238, 0.4812], ["O", 0.7877, 0.0494, 0.5527], ["O", 0.2062, 0.2311, 0.6455], ["O", 0.7209, 0.5059, 0.3144], ["O", 0.5714, 0.8814, 0.3934], ["O", 0.3077, 0.1832, 0.5399], ["O", 0.195, 0.3132, 0.8785], ["B", 0.3776, 0.7174, 0.5947], ["O", 0.1467, 0.5793, 0.3509], ["O", 0.8354, 0.6204, 0.585], ["O", 0.1217, 0.6721, 0.6684], ["B", 0.4895, 0.6175, 0.3663], ["O", 0.0064, 0.1659, 0.5938], ["O", 0.8157, 0.3155, 0.3739], ["O", 0.2322, 0.4955, 0.7009], ["O", 0.2456, 0.1867, 0.2921], ["B", 0.494, 0.5182, 0.7393], ["O", 0.6908, 0.4466, 0.4459], ["O", 0.9731, 0.3029, 0.8741], ["O", 0.6787, 0.274, 0.3011], ["Al", 0.7974, 0.4664, 0.8251], ["O", 0.7772, 0.6418, 0.5015], ["O", 0.8744, 0.9225, 0.4755], ["O", 0.3691, 0.0616, 0.2984], ["B", 0.223, 0.6672, 0.5156], ["O", 0.245, 0.4101, 0.7971], ["O", 0.3813, 0.6615, 0.6395], ["O", 0.5032, 0.2991, 0.5926], ["B", 0.3687, 0.1866, 0.2971], ["B", 0.6877, 0.9882, 0.6507], ["B", 0.7231, 0.7859, 0.6164], ["B", 0.4274, 0.278, 0.7118], ["B", 0.1291, 0.2636, 0.6142], ["B", 0.5474, 0.512, 0.8259], ["O", 0.9558, 0.1864, 0.42], ["O", 0.9896, 0.0085, 0.2094], ["O", 0.3791, 0.624, 0.3477], ["B", 0.8653, 0.114, 0.5931], ["O", 0.7443, 0.8649, 0.7429], ["O", 0.1023, 0.6533, 0.4989], ["B", 0.7008, 0.0242, 0.832], ["O", 0.3765, 0.8497, 0.5946], ["O", 0.9926, 0.094, 0.8807], ["O", 0.9744, 0.7963, 0.2353], ["O", 0.1072, 0.0035, 0.5046], ["O", 0.9973, 0.4153, 0.5625], ["B", 0.064, 0.9108, 0.721], ["B", 0.3558, 0.5724, 0.679], ["O", 0.476, 0.5741, 0.6973], ["B", 0.9951, 0.3839, 0.5114], ["Al", 0.1504, 0.4551, 0.7582], ["O", 0.754, 0.7121, 0.6484], ["B", 0.6286, 0.3645, 0.3042], ["O", 0.4588, 0.8022, 0.7416], ["O", 0.4286, 0.4469, 0.8535], ["O", 0.5838, 0.9843, 0.6796], ["O", 0.4891, 0.3155, 0.2963], ["B", 0.1949, 0.7918, 0.6939], ["B", 0.442, 0.2838, 0.5467], ["O", 0.6772, 0.0835, 0.3435], ["O", 0.162, 0.7975, 0.4262], ["Al", 0.5895, 0.7903, 0.7758], ["B", 0.8272, 0.2483, 0.8715], ["B", 0.7881, 0.673, 0.5492], ["B", 0.6916, 0.6068, 0.3309], ["B", 0.8898, 0.3873, 0.7394], ["B", 0.088, 0.649, 0.8166], ["O", 0.6629, 0.5079, 0.8312], ["O", 0.0372, 0.921, 0.4221], ["O", 0.7985, 0.1134, 0.6374], ["O", 0.4833, 0.7335, 0.5584], ["B", 0.3813, 0.9364, 0.6295], ["B", 0.2877, 0.3933, 0.8418], ["B", 0.8242, 0.6445, 0.6345], ["O", 0.0815, 0.9978, 0.6804], ["O", 0.2074, 0.7616, 0.8347], ["O", 0.9266, 0.6251, 0.4423], ["B", 0.9642, 0.9107, 0.2457], ["O", 0.3459, 0.7344, 0.4897], ["O", 0.2179, 0.449, 0.4008], ["O", 0.0958, 0.1696, 0.3593], ["B", 0.1347, 0.8937, 0.4027], ["O", 0.1143, 0.3851, 0.4965], ["Al", 0.8313, 0.2497, 0.4308], ["B", 0.2464, 0.5491, 0.3673], ["O", 0.957, 0.3051, 0.7544], ["B", 0.799, 0.5665, 0.4645], ["O", 0.6637, 0.1257, 0.4509], ["O", 0.2896, 0.175, 0.7164], ["B", 0.8824, 0.162, 0.7673], ["O", 0.4818, 0.3901, 0.7437], ["O", 0.9648, 0.8833, 0.7547], ["O", 0.7495, 0.7763, 0.5643], ["O", 0.0208, 0.6728, 0.3136], ["O", 0.9486, 0.444, 0.6935], ["Al", 0.7556, 0.9082, 0.5175], ["O", 0.2664, 0.8166, 0.317], ["O", 0.1974, 0.9608, 0.3604], ["O", 0.7942, 0.7417, 0.3406], ["O", 0.1899, 0.9898, 0.8768], ["O", 0.6228, 0.884, 0.8308], ["O", 0.5384, 0.6626, 0.4151], ["B", 0.2145, 0.1411, 0.5003], ["B", 0.5784, 0.0028, 0.3772], ["O", 0.5546, 0.5674, 0.3379], ["B", 0.1336, 0.4675, 0.5758], ["O", 0.7538, 0.1065, 0.7882], ["O", 0.5108, 0.2669, 0.6771], ["B", 0.051, 0.2373, 0.8775], ["O", 0.7716, 0.3292, 0.8654], ["O", 0.5005, 0.2124, 0.4516], ["O", 0.5397, 0.6018, 0.7831], ["B", 0.4681, 0.7596, 0.5112], ["B", 0.5487, 0.1273, 0.4337], ["O", 0.4805, 0.039, 0.3944], ["B", 0.8805, 0.9433, 0.7521], ["B", 0.5681, 0.7929, 0.427], ["O", 0.7432, 0.1001, 0.8753], ["B", 0.2791, 0.9453, 0.3251], ["B", 0.9816, 0.5719, 0.6773], ["O", 0.8814, 0.6076, 0.6708], ["H", 0.9795, 0.7446, 0.2642], ["H", 0.9409, 0.5843, 0.3236], ["H", 0.0257, 0.9875, 0.1801], ["H", 0.0834, 0.2431, 0.2469], ["H", 0.1876, 0.8236, 0.8542], ["H", 0.1151, 0.012, 0.8763], ["H", 0.892, 0.0487, 0.8855], ["H", 0.2747, 0.0791, 0.8788]]}, "structure_after_r2scan": {"lattice_angstrom": [[11.0, 0.0, 0.0], [-5.5, 9.526, 0.0], [0.0, 0.0, 26.903]], "sites_fractional": [["Mo", 0.1573, 0.675, 0.0453], ["S", 0.8243, 0.3408, 0.9876], ["S", 0.8236, 0.3418, 0.1036], ["Mo", 0.3245, 0.0081, 0.0453], ["S", 0.9907, 0.6746, 0.987], ["S", 0.9904, 0.6747, 0.1033], ["Mo", 0.1578, 0.1753, 0.0456], ["S", 0.8238, 0.8418, 0.9872], ["S", 0.8239, 0.8409, 0.1034], ["Mo", 0.3241, 0.508, 0.0455], ["S", 0.9908, 0.1762, 0.9884], ["S", 0.9908, 0.1753, 0.1037], ["Mo", 0.4905, 0.8411, 0.0456], ["S", 0.1573, 0.508, 0.9874], ["S", 0.158, 0.5091, 0.1036], ["Mo", 0.4909, 0.3414, 0.0454], ["S", 0.1576, 0.0087, 0.9873], ["S", 0.1574, 0.0076, 0.103], ["Mo", 0.6574, 0.6747, 0.0452], ["S", 0.3244, 0.3415, 0.9875], ["S", 0.3245, 0.3416, 0.1036], ["Mo", 0.8238, 0.008, 0.0457], ["S", 0.4903, 0.6745, 0.9873], ["S", 0.491, 0.6745, 0.1034], ["Mo", 0.6574, 0.1744, 0.0456], ["S", 0.3243, 0.8415, 0.9872], ["S", 0.3238, 0.8414, 0.1034], ["Mo", 0.8241, 0.5081, 0.0452], ["S", 0.4912, 0.1747, 0.9873], ["S", 0.4907, 0.1746, 0.1034], ["Mo", 0.9903, 0.8411, 0.0451], ["S", 0.6573, 0.5079, 0.9871], ["S", 0.6576, 0.5082, 0.1033], ["Mo", 0.9909, 0.3423, 0.0459], ["S", 0.6569, 0.0073, 0.9877], ["S", 0.6571, 0.0077, 0.1038], ["O", 0.429, 0.0694, 0.6167], ["B", 0.9872, 0.9329, 0.4714], ["O", 0.1758, 0.8734, 0.7275], ["O", 0.1827, 0.4049, 0.5999], ["B", 0.5564, 0.3083, 0.4814], ["O", 0.6588, 0.8533, 0.6277], ["O", 0.0921, 0.2768, 0.29], ["O", 0.9611, 0.0996, 0.758], ["O", 0.5081, 0.3498, 0.5208], ["B", 0.1631, 0.6942, 0.3288], ["B", 0.4909, 0.8942, 0.7036], ["O", 0.9693, 0.6304, 0.8292], ["B", 0.1718, 0.1409, 0.6833], ["O", 0.8651, 0.3312, 0.4879], ["B", 0.4559, 0.1956, 0.637], ["Al", 0.1382, 0.3146, 0.4455], ["B", 0.8769, 0.8974, 0.3317], ["O", 0.3668, 0.8892, 0.6805], ["B", 0.0403, 0.6749, 0.454], ["B", 0.1508, 0.215, 0.3167], ["O", 0.8646, 0.9767, 0.3697], ["O", 0.2215, 0.6167, 0.5627], ["B", 0.7085, 0.2067, 0.3446], ["B", 0.9701, 0.1045, 0.3844], ["O", 0.1097, 0.5786, 0.7756], ["O", 0.2184, 0.2283, 0.4706], ["O", 0.8028, 0.4076, 0.763], ["O", 0.9405, 0.9657, 0.2895], ["O", 0.5712, 0.7814, 0.4745], ["O", 0.7866, 0.0155, 0.5462], ["O", 0.1717, 0.2268, 0.6476], ["O", 0.7358, 0.5126, 0.3226], ["O", 0.5462, 0.8498, 0.3894], ["O", 0.2784, 0.1716, 0.5492], ["O", 0.1983, 0.2998, 0.8724], ["B", 0.3774, 0.713, 0.5918], ["O", 0.1603, 0.5852, 0.3533], ["O", 0.8383, 0.6123, 0.5972], ["O", 0.1418, 0.6882, 0.672], ["B", 0.4948, 0.6067, 0.3524], ["O", 0.0102, 0.172, 0.5796], ["O", 0.7954, 0.2769, 0.3822], ["O", 0.2342, 0.4997, 0.6991], ["O", 0.2582, 0.1995, 0.2995], ["B", 0.4978, 0.5231, 0.739], ["O", 0.6699, 0.4068, 0.4543], ["O", 0.9844, 0.3049, 0.8686], ["O", 0.6824, 0.2772, 0.308], ["Al", 0.809, 0.4788, 0.8233], ["O", 0.7662, 0.5917, 0.5132], ["O", 0.847, 0.8587, 0.4752], ["O", 0.3792, 0.0722, 0.3083], ["B", 0.2101, 0.6584, 0.5132], ["O", 0.2539, 0.4181, 0.7947], ["O", 0.3826, 0.6542, 0.6355], ["O", 0.4642, 0.2946, 0.605], ["B", 0.3778, 0.1966, 0.3095], ["B", 0.6955, 0.9826, 0.6466], ["B", 0.7159, 0.7745, 0.6177], ["B", 0.4117, 0.2757, 0.7161], ["B", 0.1165, 0.2634, 0.6098], ["B", 0.5547, 0.5161, 0.8245], ["O", 0.9556, 0.1741, 0.4264], ["O", 0.0269, 0.0442, 0.2108], ["O", 0.3668, 0.5774, 0.3371], ["B", 0.8685, 0.0946, 0.5839], ["O", 0.7648, 0.8674, 0.7475], ["O", 0.0885, 0.6461, 0.4977], ["B", 0.7087, 0.034, 0.8311], ["O", 0.3858, 0.8483, 0.5931], ["O", 0.9887, 0.0879, 0.8786], ["O", 0.0301, 0.8433, 0.2397], ["O", 0.0736, 0.0057, 0.5105], ["O", 0.9891, 0.4194, 0.5641], ["B", 0.084, 0.9235, 0.7253], ["B", 0.3578, 0.5726, 0.6771], ["O", 0.4778, 0.5756, 0.6963], ["B", 0.9819, 0.3785, 0.5144], ["Al", 0.1558, 0.4595, 0.7568], ["O", 0.7677, 0.73, 0.654], ["B", 0.6378, 0.3708, 0.3163], ["O", 0.478, 0.8111, 0.7399], ["O", 0.4339, 0.4431, 0.8505], ["O", 0.6072, 0.9946, 0.679], ["O", 0.4968, 0.3249, 0.318], ["B", 0.2184, 0.8098, 0.696], ["B", 0.4144, 0.2693, 0.5567], ["O", 0.6409, 0.0596, 0.3437], ["O", 0.1315, 0.7778, 0.423], ["Al", 0.6046, 0.7981, 0.7766], ["B", 0.8403, 0.2596, 0.8689], ["B", 0.7798, 0.6427, 0.5583], ["B", 0.7185, 0.6278, 0.3272], ["B", 0.8972, 0.3974, 0.7372], ["B", 0.0973, 0.6616, 0.8123], ["O", 0.6731, 0.5179, 0.8296], ["O", 0.0466, 0.9369, 0.4265], ["O", 0.8114, 0.0983, 0.6299], ["O", 0.4742, 0.72, 0.5528], ["B", 0.3973, 0.9386, 0.6276], ["B", 0.293, 0.3895, 0.8384], ["B", 0.8398, 0.6616, 0.6444], ["O", 0.0872, 0.9987, 0.6826], ["O", 0.2202, 0.7755, 0.8271], ["O", 0.9007, 0.5994, 0.4439], ["B", 0.9982, 0.9457, 0.2466], ["O", 0.33, 0.7163, 0.485], ["O", 0.2181, 0.4463, 0.4034], ["O", 0.1012, 0.1734, 0.3646], ["B", 0.1209, 0.8876, 0.4029], ["O", 0.1054, 0.3944, 0.4964], ["Al", 0.8168, 0.2161, 0.4387], ["B", 0.2475, 0.5347, 0.3656], ["O", 0.962, 0.3116, 0.7501], ["B", 0.7803, 0.5291, 0.4712], ["O", 0.6537, 0.0809, 0.4581], ["O", 0.2694, 0.2031, 0.7205], ["B", 0.8902, 0.1702, 0.7656], ["O", 0.4899, 0.3963, 0.7425], ["O", 0.993, 0.9031, 0.7614], ["O", 0.7292, 0.7403, 0.5671], ["O", 0.039, 0.6753, 0.3102], ["O", 0.954, 0.4589, 0.6912], ["Al", 0.7305, 0.8616, 0.5155], ["O", 0.2811, 0.825, 0.3224], ["O", 0.185, 0.9541, 0.3605], ["O", 0.8294, 0.7566, 0.3383], ["O", 0.1966, 0.0067, 0.8539], ["O", 0.631, 0.8936, 0.8306], ["O", 0.5346, 0.6363, 0.4034], ["B", 0.1917, 0.138, 0.5078], ["B", 0.5517, 0.9747, 0.3789], ["O", 0.5891, 0.6133, 0.3192], ["B", 0.1265, 0.4721, 0.5759], ["O", 0.7619, 0.1137, 0.7864], ["O", 0.476, 0.2227, 0.6865], ["B", 0.0545, 0.2311, 0.8733], ["O", 0.7912, 0.3463, 0.8636], ["O", 0.4935, 0.1696, 0.4694], ["O", 0.5462, 0.6075, 0.7822], ["B", 0.4514, 0.7353, 0.5051], ["B", 0.5382, 0.0887, 0.4452], ["O", 0.4642, 0.0115, 0.4045], ["B", 0.9003, 0.9538, 0.7563], ["B", 0.5524, 0.7589, 0.4201], ["O", 0.7496, 0.1127, 0.8734], ["B", 0.2822, 0.9488, 0.3299], ["B", 0.0008, 0.5949, 0.682], ["O", 0.9133, 0.6496, 0.6815], ["H", 0.0163, 0.7796, 0.2671], ["H", 0.9568, 0.5867, 0.3185], ["H", 0.0723, 0.0302, 0.1824], ["H", 0.1157, 0.2852, 0.2552], ["H", 0.2059, 0.8454, 0.8443], ["H", 0.1088, 0.9998, 0.864], ["H", 0.8904, 0.0487, 0.8868], ["H", 0.2645, 0.0759, 0.8761]]}, "definitions": "The barrier for holes is the channel's valence edge less the insulator's, and that for electrons is the insulator's conduction edge less the channel's. By our own rule, the glass's valence edge passes over one filled level for every 20 anions, which in oxides usually puts it 0.2 to 0.7 eV under the highest, and with nitrogen can put it further. Its conduction edge passes over up to as many empty levels that are spread over fewer than ten atoms.", "run_times": ["r²SCAN and HSE06 on the channel in our DFT code, 2 runs (3 to 12 atoms): 8 to 30 s each on 16 vCPUs (AMD EPYC, Intel Xeon).", "melt, quench and vibrations of the glass with PET-MAD, 6 runs (130 atoms): 1,109 to 1,446 s each on 4 vCPUs (Intel Xeon).", "r²SCAN relaxation of the glass in our DFT code, 6 runs (130 atoms): 233 to 2,054 s each on 16 vCPUs (AMD EPYC, Intel Xeon).", "levels of the glass in our DFT code, once with HSE06 and twice with dielectric-dependent PBE0, 6 runs (130 atoms): 219 to 491 s each on 16 vCPUs (AMD EPYC, Intel Xeon).", "melt and quench of the film with PET-MAD, 16 runs (157 atoms): 1,131 to 3,409 s each on 4 vCPUs (AMD EPYC, Intel Xeon).", "relaxation of the sheet on the film with PET-MAD and D3, 16 runs (193 atoms): 556 to 1,298 s each on 4 vCPUs (AMD EPYC).", "r²SCAN+rVV10 relaxation of the stack in our DFT code, 16 runs (193 atoms): 62 to 158 s each on 16 vCPUs (AMD EPYC, Intel Xeon)."]}